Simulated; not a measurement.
{"formula": "Y6C2O3N", "space_group": "C2/m", "property": "relaxed structure and formation energy", "method": {"name": "r²SCAN", "program": "dft", "known_error": "On compounds other than oxides and halides in our tests, it missed measured formation enthalpies by 0.06 eV per atom and volumes by 1.6% on average. Its competing phases and elements may have used any of our builds. Put on one zero, their energies agreed within 0.13 meV per atom in nine of ten, but about one magnetic run in fifty ended in another state."}, "notes": ["A learned potential took the relaxation's first steps, and DFT finished it. No distortion of lower symmetry was looked for, except any that an order of spins or orbitals brings, so the crystal may be unstable against one.", "The hull is built from a list of measured and predicted phases of these elements, in the same method. Most of those were relaxed by a learned potential and then loosely by DFT, which in a few left the potential's cell as it was.", "In our tests the cohesive energies of 22 transition metals missed by 0.4 eV per atom on average, and a compound carries its elements' errors in proportion.", "The states at the Fermi level are averaged over about 0.1 eV.", "A label such as Y1 counts that element's sites, in the structure's order.", "The formation energy is relative to hcp Y (ferromagnetic in r²SCAN, unlike the real metal; the moments lower that metal by about 40 meV per Y atom), graphite, O₂ molecules and N₂ molecules.", "Our list of phases has no other structure of this formula, so none was compared."], "structure": {"cell": {"a": 6.037, "b": 10.46, "c": 6.013, "beta": 109.54}, "sites": [["Y", "4i", 0.2473, 0, 0.241], ["Y", "8j", 0.247, 0.3335, 0.2418], ["C", "4g", 0, 0.1668, 0], ["O", "2c", 0, 0, 0.5], ["O", "4h", 0, 0.3333, 0.5], ["N", "2b", 0, 0.5, 0]], "relaxed_in": "r²SCAN", "before_relaxation": {"source": "a calculated one from the Alexandria database", "space_group": "C2/m", "cell": {"a": 6.07, "b": 10.51, "c": 6.05, "beta": 109.54}, "sites": [["Y", "4i", 0.247, 0, 0.2405], ["Y", "8j", 0.247, 0.3334, 0.2412], ["C", "4g", 0, 0.1668, 0], ["O", "2c", 0, 0, 0.5], ["O", "4h", 0, 0.333, 0.5], ["N", "2b", 0, 0.5, 0]]}}, "values": {"formation_energy_eV_per_atom": -2.198, "energy_above_hull_meV_per_atom": 0, "cohesive_energy_eV_per_atom": 6.64, "band_gap_eV": 0.0, "states_at_fermi_level_per_eV_per_atom": 0.14, "unenhanced_sommerfeld_coefficient_mJ_per_K2_per_mol_of_atoms": 0.33, "density_g_per_cm3": 5.75, "volume_Å3_per_atom": 14.91, "magnetic_order": "none", "dimensions_of_bonding": 3, "is_polar": false, "nearest_neighbours_Å": {"Y–C": 2.43, "Y–N": 2.43, "Y–O": 2.49}, "neighbours": {"Y1": "1 N at 2.43 Å, 2 C at 2.43 Å and 3 O at 2.49 Å [YNC₂O₃ octahedron]", "Y2": "1 N at 2.43 Å, 2 C at 2.44 Å and 3 O at 2.49 Å [YNC₂O₃ octahedron]", "C": "6 Y (2 at 2.43 and 4 at 2.44 Å)", "O1": "6 Y at 2.49 Å", "O2": "6 Y at 2.49 Å", "N": "6 Y at 2.43 Å"}, "shortest_distances_of_other_pairs_Å": {"Y–Y": 3.39}, "lowest_mixture_of_other_formulas": [{"formula": "Y3CO2", "space_group": "Immm", "share_of_atoms": 0.333, "formation_energy_eV_per_atom": -2.398, "structure_is_from": "Alexandria"}, {"formula": "Y2CO", "space_group": "C2/c", "share_of_atoms": 0.333, "formation_energy_eV_per_atom": -1.955, "structure_is_from": "Alexandria"}, {"formula": "Y6CO2N3", "space_group": "C2/m", "share_of_atoms": 0.333, "formation_energy_eV_per_atom": -2.206, "structure_is_from": "Alexandria"}], "energy_above_that_mixture_meV_per_atom": -11}, "notes_on_the_results": {"notes": ["Through its 2 C, 3 O and 1 N, each Y shares edges with 12 Y, and corners with 6 Y (Y–N/C/O–Y 180°).", "The relaxed crystal is itself among the listed phases, one from Alexandria.", "No lower state came from starting with parallel spins."]}, "run_times": {"relaxation_and_ground_state": ["The learned potential PET-MAD, first guess at the structure, which DFT may not use (12 atoms): 14 s on 4 vCPUs (AMD EPYC).", "r²SCAN single point, 2 runs (12 atoms): 13 s (60 k-points, spin-polarised) and 15 s (192 k-points, light settings) on 4 vCPUs (AMD EPYC).", "r²SCAN single point, 3 runs (12 atoms): from 11 s (192 k-points, spin-polarised, light settings) to 14 s (8×8×8 k-mesh) on 16 vCPUs (AMD EPYC), summing to 37 s.", "r²SCAN relaxation (12 atoms, 6×6×6 k-mesh, 5 steps): 13 s on 16 vCPUs (AMD EPYC).", "r²SCAN single point with band energies (12 atoms, 294 k-points, bands at 402 k-points): 20 s on 16 vCPUs (AMD EPYC).", "Together these used 21 vCPU-minutes."]}}